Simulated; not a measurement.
{"formula": "La3Mg3PtAu2", "space_group": "P-62m", "property": "Mössbauer parameters", "of": {"nucleus": "197Au"}, "method": {"name": "r²SCAN", "program": "dft", "known_error": "Those of linear gold(I) were 11 to 38% too small, and those of square-planar gold(III) up to 1.9 mm/s off, most of all where the measured one is near zero."}, "notes": ["Spin–orbit coupling is left out, which can move the gradients at and beside Pt and Au. In our tests it moved some heavy elements' by next to nothing, and Bi's in Bi₂Se₃ by over half.", "The line was fitted to shifts from −1.47 to +2.45 mm/s, so one outside that range may be further off."], "structure": {"cell": {"a": 7.813, "c": 4.228}, "sites": [["La", "3f", 0.4093, 0, 0], ["Mg", "3g", 0.7706, 0, 0.5], ["Pt", "1a", 0, 0, 0], ["Au", "2d", "1/3", "2/3", 0.5]], "relaxed_in": "r²SCAN", "starting_structure": "a calculated one from the Open Quantum Materials Database"}, "values": {"sites": {"Au": {"isomer_shift_mm_per_s": null, "quadrupole_splitting_mm_per_s": 3.04, "Vzz_1e21_V_per_m2": 28.6, "asymmetry": 0, "Vzz_axis": "along c"}}}, "ground_state": {"method": "r²SCAN", "program": "dft", "energy_above_hull_meV_per_atom": 15, "magnetic_order": "none"}, "notes_on_the_results": {"notes": ["The parameters are for atoms at rest. Velocities are for the γ ray of 77.3 keV. The splitting has the sign of eQVzz, for the ground level's tabulated quadrupole moment Q of +547 mb (Stone, IAEA, INDC(NDS)-0833, 2021).", "At Au the isomer shift comes out as +7.07 mm/s.", "By Löwdin's projections in the DFT code, Au's d orbitals hold 9.59 electrons, and dxy + dx²−y² − (dxz + dyz)/2 − dz² is +0.03, with z along the axis of Vzz. These counts move charge from anions to cations, so they compare only between sites with like neighbours, and to about 0.03 electron. A positive imbalance makes Vzz more positive, but uneven p orbitals, which aren't counted, often outweigh it.", "The isomer shift is against a source in Pt, from the density at the nucleus by a straight line that is fitted to the measured shifts of 12 sites. It misses those by nearly a fifth of their range, so the shift isn't given as a value."]}, "run_times": {"this_property": ["r²SCAN single point with electric field gradients (9 atoms, 2,299 k-points): 2.4 min on 4 vCPUs (Intel Xeon).", "r²SCAN single point with electric field gradients on a coarser k-mesh as a check (9 atoms, 960 k-points): 95 s on 4 vCPUs (Intel Xeon).", "r²SCAN single point (9 atoms, 588 k-points): 45 s on 4 vCPUs (AMD EPYC).", "Together these used 19 vCPU-minutes."]}}